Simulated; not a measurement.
{"material": "amorphous Ta₀.₉Hf₀.₁O₂.₄₅ on Ge", "family": "amorphous insulators on silicon, germanium and other cubic channels", "design": {"channel": "Ge", "host": "Ta", "guest": "Hf", "share": 0.1, "nitrogen": 0}, "what": "one cell of amorphous Ta₀.₉Hf₀.₁O₂.₄₅", "formula": "Hf3Ta26O71", "method": "Quenched from the melt with the learned potential PET-MAD, which also gave the vibrations, and relaxed with its cell in r²SCAN (our DFT code). The gap with vibrations is from one snapshot, so its difference from the gap at rest is noisy. A gap is at Γ. It passes over one filled level for every 20 anions, and up to as many empty ones that are spread over fewer than ten atoms. The optical permittivity is from r²SCAN in VASP.", "check_against_measurements": {"summary": "This method failed its check, against internal photoemission from one group on 12 channels and photoemission from seven groups on silicon. Between channels, a change in the insulator's conduction edge over the channel's valence edge was 0.68 eV off (root mean square), where 0.5 was allowed and predicting no change gives 0.70. A change of insulator was 0.69 eV off for electrons, against 0.64, and 0.87 for holes, against 0.92. Without silica, both were about twice as far off as predicting no change. Against internal photoemission, the conduction edges of insulators other than silica lay 0.5 eV too low on silicon, on average, and 0.5 eV too high on germanium. Barriers for holes were 0.7 eV too high on average, and Al₂O₃'s and HfO₂'s on silicon 0.9 to 2.3 eV too high. Nine of the alloy channels weren't compared, SiGe among them. The channel's gap, which the barrier for electrons subtracts, is unchecked, as are the density, the permittivity and the bonds.", "properties": {}}, "caveats": ["By our own rule, a cell is partly crystallised if its cations' strongest Bragg peak is over half a perfect crystal's. Glassy ones have 0.15 to 0.4 of it, and some lie between.", "The hybrid's gaps of these glasses can miss those of real films by about 2 eV either way. Silica's is 9.9 eV against a measured 8.9 (Afanas'ev and Stesmans, 2000)."], "quench_ps": 13.8, "partly_crystallised": false, "density_g_cm3": 7.237, "optical_permittivity_zz": 4.008, "gap_ev": {"r2scan": 4.056, "hse06": 5.146, "dielectric_dependent_pbe0": 5.91, "dielectric_dependent_pbe0_with_vibrations": 5.318}, "cations": {"Hf": {"anions_around": 6.0, "median_bond_angstrom": 2.066}, "Ta": {"anions_around": 5.692, "median_bond_angstrom": 1.955}}, "largest_force_left_ev_angstrom": 0.039, "structure_from_learned_potential": {"lattice_angstrom": [[11.393, 0.0, 0.0], [0.0, 11.393, 0.0], [0.0, 0.0, 11.393]], "sites_fractional": [["O", 0.5627, 0.1373, 0.6544], ["Ta", 0.7707, 0.4069, 0.5721], ["O", 0.4809, 0.6005, 0.7301], ["O", 0.6328, 0.1083, 0.1775], ["Ta", 0.3418, 0.8943, 0.4831], ["O", 0.6569, 0.8137, 0.0448], ["O", 0.899, 0.3469, 0.4605], ["Ta", 0.4805, 0.3102, 0.4176], ["O", 0.8036, 0.0232, 0.6147], ["O", 0.988, 0.2069, 0.7231], ["Ta", 0.9921, 0.2628, 0.8759], ["O", 0.8471, 0.7728, 0.6798], ["O", 0.0572, 0.6263, 0.5041], ["O", 0.0458, 0.695, 0.7081], ["O", 0.2049, 0.114, 0.6563], ["Ta", 0.8707, 0.891, 0.2119], ["Ta", 0.6956, 0.4123, 0.1438], ["Ta", 0.2593, 0.1156, 0.015], ["O", 0.9734, 0.8325, 0.0951], ["Ta", 0.7365, 0.8762, 0.5833], ["O", 0.3568, 0.515, 0.9057], ["O", 0.4885, 0.6626, 0.0151], ["O", 0.3911, 0.2545, 0.5389], ["Hf", 0.3833, 0.1418, 0.6814], ["O", 0.39, 0.2192, 0.039], ["O", 0.8428, 0.7234, 0.2479], ["O", 0.0343, 0.1828, 0.2776], ["O", 0.6388, 0.8611, 0.7122], ["O", 0.6545, 0.455, 0.8441], ["O", 0.2518, 0.5263, 0.6578], ["O", 0.125, 0.1825, 0.9504], ["O", 0.0185, 0.9365, 0.7029], ["Ta", 0.6817, 0.1425, 0.5443], ["O", 0.7246, 0.5154, 0.2752], ["O", 0.1642, 0.8971, 0.2194], ["O", 0.6255, 0.7044, 0.4999], ["O", 0.1471, 0.6599, 0.1129], ["O", 0.8263, 0.8829, 0.8749], ["O", 0.8585, 0.5179, 0.6858], ["O", 0.8795, 0.1724, 0.9485], ["Ta", 0.1378, 0.8182, 0.0756], ["Ta", 0.6602, 0.8647, 0.8871], ["Hf", 0.1962, 0.6922, 0.6056], ["O", 0.7727, 0.2579, 0.6429], ["O", 0.69, 0.2823, 0.0307], ["O", 0.211, 0.112, 0.1699], ["O", 0.6526, 0.0307, 0.9302], ["O", 0.6507, 0.3129, 0.4762], ["Ta", 0.7309, 0.1233, 0.0414], ["Ta", 0.5401, 0.5643, 0.8816], ["O", 0.7118, 0.9068, 0.2802], ["O", 0.2639, 0.8067, 0.7292], ["O", 0.8429, 0.031, 0.1251], ["O", 0.126, 0.3872, 0.8461], ["O", 0.7915, 0.1314, 0.3962], ["O", 0.6704, 0.6727, 0.864], ["O", 0.5365, 0.4466, 0.0553], ["Ta", 0.5218, 0.7738, 0.1482], ["Ta", 0.1283, 0.0386, 0.3089], ["O", 0.463, 0.8951, 0.3732], ["O", 0.3542, 0.2979, 0.7697], ["O", 0.089, 0.8599, 0.9099], ["Hf", 0.3113, 0.6113, 0.0677], ["O", 0.5679, 0.3501, 0.2466], ["O", 0.4661, 0.4802, 0.4562], ["O", 0.2636, 0.0254, 0.4006], ["O", 0.596, 0.6992, 0.2704], ["Ta", 0.0523, 0.0792, 0.6324], ["O", 0.9133, 0.6629, 0.8896], ["O", 0.1894, 0.8285, 0.4956], ["O", 0.6428, 0.9708, 0.4804], ["O", 0.3714, 0.2863, 0.2931], ["O", 0.4955, 0.9349, 0.1679], ["O", 0.9028, 0.4021, 0.8895], ["Ta", 0.9171, 0.6503, 0.579], ["O", 0.8189, 0.5547, 0.4712], ["O", 0.3312, 0.0569, 0.8494], ["Ta", 0.8082, 0.5382, 0.8784], ["O", 0.8354, 0.7719, 0.472], ["Ta", 0.2692, 0.4325, 0.7898], ["O", 0.2604, 0.948, 0.02], ["O", 0.3048, 0.4476, 0.1361], ["O", 0.38, 0.716, 0.5357], ["O", 0.4806, 0.8574, 0.8744], ["O", 0.5485, 0.1437, 0.4021], ["Ta", 0.7389, 0.6605, 0.3538], ["Ta", 0.4268, 0.3437, 0.1428], ["Ta", 0.5808, 0.0035, 0.3041], ["Ta", 0.5093, 0.6033, 0.5609], ["O", 0.7675, 0.524, 0.0399], ["Ta", 0.3222, 0.8798, 0.8605], ["O", 0.9764, 0.9478, 0.316], ["O", 0.6363, 0.4937, 0.6066], ["O", 0.0475, 0.0827, 0.4727], ["O", 0.3929, 0.9763, 0.6111], ["O", 0.8221, 0.3128, 0.209], ["Ta", 0.9662, 0.8109, 0.814], ["O", 0.2736, 0.7494, 0.9592], ["Ta", 0.8935, 0.2408, 0.3376], ["O", 0.3699, 0.7174, 0.1899]]}, "structure_after_r2scan": {"lattice_angstrom": [[11.33, -0.281, 0.218], [-0.281, 11.355, -0.085], [0.218, -0.085, 11.385]], "sites_fractional": [["O", 0.559, 0.1382, 0.6538], ["Ta", 0.7632, 0.412, 0.5708], ["O", 0.4618, 0.5698, 0.7479], ["O", 0.6496, 0.1167, 0.1806], ["Ta", 0.3456, 0.8903, 0.4653], ["O", 0.6458, 0.8231, 0.0551], ["O", 0.8962, 0.355, 0.4545], ["Ta", 0.4778, 0.3034, 0.4163], ["O", 0.8174, 0.035, 0.6071], ["O", 0.991, 0.2228, 0.7139], ["Ta", 0.0074, 0.2722, 0.867], ["O", 0.8558, 0.7878, 0.6775], ["O", 0.0548, 0.6204, 0.5026], ["O", 0.0435, 0.7038, 0.7028], ["O", 0.1991, 0.122, 0.6587], ["Ta", 0.8652, 0.8904, 0.1967], ["Ta", 0.7036, 0.4104, 0.1434], ["Ta", 0.2561, 0.1138, 0.006], ["O", 0.9694, 0.8275, 0.0783], ["Ta", 0.7437, 0.884, 0.5832], ["O", 0.3552, 0.5065, 0.9317], ["O", 0.4838, 0.6637, 0.0388], ["O", 0.3834, 0.2482, 0.5375], ["Hf", 0.3777, 0.1397, 0.6805], ["O", 0.382, 0.2267, 0.035], ["O", 0.8368, 0.7247, 0.2461], ["O", 0.0391, 0.1884, 0.2966], ["O", 0.6472, 0.8676, 0.7158], ["O", 0.6548, 0.4585, 0.8494], ["O", 0.2548, 0.5218, 0.6515], ["O", 0.1283, 0.1776, 0.9362], ["O", 0.0202, 0.9498, 0.7165], ["Ta", 0.682, 0.1455, 0.5441], ["O", 0.7284, 0.5088, 0.2811], ["O", 0.1539, 0.8913, 0.2174], ["O", 0.6203, 0.6932, 0.5068], ["O", 0.1353, 0.6545, 0.1182], ["O", 0.8246, 0.8815, 0.8816], ["O", 0.8528, 0.5255, 0.687], ["O", 0.8872, 0.1822, 0.9437], ["Ta", 0.1348, 0.8115, 0.0729], ["Ta", 0.6547, 0.8616, 0.8945], ["Hf", 0.1979, 0.6831, 0.6021], ["O", 0.7717, 0.263, 0.6412], ["O", 0.6908, 0.2837, 0.0256], ["O", 0.1969, 0.1132, 0.1613], ["O", 0.6537, 0.0337, 0.9285], ["O", 0.6483, 0.3132, 0.476], ["Ta", 0.74, 0.128, 0.0318], ["Ta", 0.5365, 0.5601, 0.9044], ["O", 0.7083, 0.9052, 0.2744], ["O", 0.2701, 0.7938, 0.7286], ["O", 0.8438, 0.0272, 0.1089], ["O", 0.1453, 0.3923, 0.8476], ["O", 0.7858, 0.1383, 0.3869], ["O", 0.6573, 0.6791, 0.8705], ["O", 0.5424, 0.4487, 0.0571], ["Ta", 0.5131, 0.7836, 0.1748], ["Ta", 0.1288, 0.0364, 0.3048], ["O", 0.4787, 0.8707, 0.3603], ["O", 0.365, 0.3035, 0.7658], ["O", 0.1057, 0.8556, 0.9007], ["Hf", 0.3034, 0.6108, 0.0849], ["O", 0.5667, 0.3484, 0.244], ["O", 0.4646, 0.4724, 0.4599], ["O", 0.275, 0.013, 0.3778], ["O", 0.5918, 0.6853, 0.2728], ["Ta", 0.0459, 0.083, 0.6303], ["O", 0.9101, 0.666, 0.8867], ["O", 0.1965, 0.8162, 0.489], ["O", 0.6455, 0.9727, 0.4857], ["O", 0.3697, 0.2728, 0.2937], ["O", 0.494, 0.9517, 0.1717], ["O", 0.9153, 0.4089, 0.8846], ["Ta", 0.9161, 0.6579, 0.578], ["O", 0.8129, 0.5581, 0.4753], ["O", 0.3291, 0.0508, 0.8437], ["Ta", 0.8122, 0.5301, 0.8755], ["O", 0.8325, 0.774, 0.4714], ["Ta", 0.2929, 0.4426, 0.7873], ["O", 0.2628, 0.9463, 0.0232], ["O", 0.3125, 0.455, 0.1656], ["O", 0.3825, 0.7073, 0.5369], ["O", 0.4775, 0.8551, 0.8756], ["O", 0.5442, 0.1396, 0.4072], ["Ta", 0.732, 0.6575, 0.3559], ["Ta", 0.4244, 0.3456, 0.1472], ["Ta", 0.5892, 0.0123, 0.3], ["Ta", 0.4995, 0.5926, 0.5718], ["O", 0.7728, 0.5269, 0.0405], ["Ta", 0.3175, 0.8716, 0.8619], ["O", 0.9654, 0.9569, 0.3009], ["O", 0.6277, 0.4894, 0.6153], ["O", 0.0623, 0.0576, 0.4718], ["O", 0.385, 0.9791, 0.5938], ["O", 0.8337, 0.3169, 0.1946], ["Ta", 0.966, 0.8153, 0.8189], ["O", 0.2736, 0.7406, 0.9653], ["Ta", 0.8943, 0.2506, 0.3301], ["O", 0.354, 0.7304, 0.2037]]}, "run_times": ["r²SCAN and HSE06 on the channel's crystal in our DFT code (8 atoms): 44 s on 16 vCPUs (Intel Xeon).", "melt, quench and vibrations of the glass with PET-MAD, 6 runs (100 atoms): 1,590 to 1,985 s each on 4 vCPUs (AMD EPYC).", "r²SCAN relaxation of the glass in our DFT code, 6 runs (100 atoms): 165 to 435 s each on 16 vCPUs (AMD EPYC, Intel Xeon).", "levels of the glass in our DFT code, once with HSE06 and twice with dielectric-dependent PBE0, 6 runs (100 atoms): 236 to 501 s each on 16 vCPUs (AMD EPYC).", "melt and quench of the insulator on the channel with PET-MAD, 10 runs (218 atoms): 527 to 1,132 s each on 16 vCPUs (AMD EPYC, Intel Xeon).", "r²SCAN relaxation of the stack in our DFT code, 10 runs (218 atoms): 259 to 676 s each on 16 vCPUs (AMD EPYC, Intel Xeon)."]}